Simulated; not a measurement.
{"formula": "CsAuBr3", "space_group": "I4/mmm", "property": "formation and cohesive energy", "units": {"formation energy": "eV per atom", "cohesive energy": "eV per atom"}, "notes": ["These energies are for 0 K, without zero-point motion, and without spin–orbit coupling unless their method names it.", "The starting structure is a calculated one from the Materials Project, with 10 atoms in the primitive cell.", "A method without structure_from relaxed the crystal itself. Its time sums all of its runs on this crystal, with any search of magnetic orders. A method with structure_from starts from that ground state, whose runs its time leaves out, and so does one with relaxed_again_from, which then relaxes the crystal by its own method. Runs on elements and free atoms, which many crystals share, are mostly left out too. Machines differ, so like runs' times can differ severalfold. K-points are counted before symmetry."], "calculated": {"the local density approximation": [{"method": "LDA", "program": "our DFT code", "notes": ["Its PAW files were made for PBE, and in tests two programs' LDA formation energies typically differed by 0.01 eV per atom, and by 0.02 in oxides."], "values": {"formation energy": -0.901}, "vCPU_hours": 0.099, "longest_run": "Our DFT code, LDA single point with band energies (10 atoms, 75 k-points, bands at 60 k-points): 11 s on 4 vCPUs (AMD EPYC)"}], "GGAs": [{"method": "AM05", "program": "VASP 6.6.1", "values": {"formation energy": -0.872}}, {"method": "BLYP", "program": "our DFT code", "values": {"formation energy": -0.968}, "vCPU_hours": 0.089, "longest_run": "Our DFT code, BLYP single point with band energies (10 atoms, 3×3×3 k-mesh, bands at 24 k-points): 18 s on 4 vCPUs (AMD EPYC)"}, {"method": "PBE", "program": "VASP 6.6.1", "values": {"formation energy": -0.915}}, {"method": "PBE", "program": "our DFT code", "values": {"formation energy": -0.914}, "vCPU_hours": 0.098, "longest_run": "Our DFT code, PBE single point with band energies (10 atoms, 75 k-points, bands at 60 k-points): 29 s on 4 vCPUs (AMD EPYC)"}, {"method": "PBEsol", "program": "our DFT code", "values": {"formation energy": -0.893}, "vCPU_hours": 0.079, "longest_run": "Our DFT code, PBEsol single point with band energies (10 atoms, 75 k-points, bands at 60 k-points): 16 s on 4 vCPUs (AMD EPYC)"}, {"method": "PBEsol", "program": "VASP 6.6.1", "values": {"formation energy": -0.894}}, {"method": "revPBE", "program": "our DFT code", "values": {"formation energy": -0.911}, "vCPU_hours": 0.079, "longest_run": "Our DFT code, revPBE relaxation (10 atoms, 75 k-points, 7 steps): 14 s on 4 vCPUs (AMD EPYC)"}, {"method": "RPBE", "program": "our DFT code", "values": {"formation energy": -0.918}, "vCPU_hours": 0.072, "longest_run": "Our DFT code, RPBE relaxation (10 atoms, 75 k-points, 7 steps): 13 s on 4 vCPUs (AMD EPYC)"}], "GGAs with dispersion forces": [{"method": "BEEF-vdW", "program": "VASP 6.6.1", "values": {"formation energy": -0.949}}, {"method": "optB86b-vdW", "program": "VASP 6.6.1", "values": {"formation energy": -0.922}}, {"method": "optB88-vdW", "program": "VASP 6.6.1", "values": {"formation energy": -0.95}}, {"method": "PBE+D3", "program": "our DFT code", "values": {"formation energy": -0.889}, "vCPU_hours": 0.077, "longest_run": "Our DFT code, PBE+D3 single point with band energies (10 atoms, 75 k-points, bands at 60 k-points): 12 s on 4 vCPUs (AMD EPYC)"}, {"method": "rev-vdW-DF2", "program": "VASP 6.6.1", "values": {"formation energy": -0.916}}, {"method": "revPBE+D3", "program": "our DFT code", "values": {"formation energy": -0.856}, "vCPU_hours": 0.082, "longest_run": "Our DFT code, revPBE+D3 single point with band energies (10 atoms, 75 k-points, bands at 60 k-points): 17 s on 4 vCPUs (AMD EPYC)"}, {"method": "rVV10", "program": "VASP 6.6.1", "values": {"formation energy": -0.912}}, {"method": "vdW-DF-cx", "program": "VASP 6.6.1", "values": {"formation energy": -0.907}}, {"method": "vdW-DF2", "program": "VASP 6.6.1", "values": {"formation energy": -0.986}}, {"method": "vdW-DF3-opt2", "program": "VASP 6.6.1", "values": {"formation energy": -0.914}}], "meta-GGAs": [{"method": "LAK", "program": "VASP 6.6.1", "values": {"formation energy": -1.069}}, {"method": "MS2", "program": "VASP 6.6.1", "values": {"formation energy": -0.919}}, {"method": "revTPSS", "program": "VASP 6.6.1", "notes": ["In our tests this functional took one or more elements, which it isn't run on, to energies that seem too low by over 0.1 eV per atom. A compound could do the same."], "values": {"formation energy": -0.891}}, {"method": "r²SCAN", "program": "our DFT code", "values": {"formation energy": -1.045, "cohesive energy": 2.66}, "vCPU_hours": 0.086, "longest_run": "Our DFT code, r²SCAN single point with band energies (10 atoms, 75 k-points, bands at 33 k-points): 12 s on 4 vCPUs (AMD EPYC)"}, {"method": "r²SCAN", "program": "VASP 6.6.1", "values": {"formation energy": -1.047, "cohesive energy": 2.65}}, {"method": "r²SCAN", "program": "ABINIT 10.8.3", "values": {"formation energy": -1.036}}, {"method": "r²SCAN+D3", "program": "our DFT code", "values": {"formation energy": -1.028}, "vCPU_hours": 0.1, "longest_run": "Our DFT code, r²SCAN+D3 single point with band energies (10 atoms, 75 k-points, bands at 60 k-points): 17 s on 4 vCPUs (AMD EPYC)"}, {"method": "r²SCAN+D4", "program": "our DFT code", "values": {"formation energy": -1.023}, "vCPU_hours": 0.096, "longest_run": "Our DFT code, r²SCAN+D4 single point with band energies (10 atoms, 75 k-points, bands at 33 k-points): 13 s on 4 vCPUs (AMD EPYC)"}, {"method": "r²SCAN+rVV10", "program": "our DFT code", "values": {"formation energy": -1.028, "cohesive energy": 2.83}, "vCPU_hours": 0.16, "longest_run": "Our DFT code, r²SCAN+rVV10 relaxation (10 atoms, 3×3×3 k-mesh, 6 steps): 15 s on 4 vCPUs (AMD EPYC)"}, {"method": "r²SCAN-L", "program": "VASP 6.6.1", "notes": ["In our tests this functional took one or more elements, which it isn't run on, to energies that seem too low by over 0.1 eV per atom. A compound could do the same."], "values": {"formation energy": -1.007}}, {"method": "SCAN", "program": "VASP 6.6.1", "values": {"formation energy": -1.034}}, {"method": "r²SCAN+rVV10, corrected for spin–orbit coupling", "program": "our DFT code", "structure_from": "r²SCAN+rVV10", "spin_orbit_shift_from": {"formation energy": "r²SCAN+rVV10+SOC in our DFT code"}, "values": {"formation energy": -1.021}, "vCPU_hours": 0.04, "longest_run": "Our DFT code, r²SCAN+rVV10+SOC single point with band energies (10 atoms, 75 k-points, bands at 12 k-points): 9 s on 16 vCPUs (AMD EPYC)"}, {"method": "r²SCAN, corrected for spin–orbit coupling", "program": "our DFT code", "structure_from": "r²SCAN", "spin_orbit_shift_from": {"formation energy": "r²SCAN+SOC in our DFT code"}, "values": {"formation energy": -1.04}, "vCPU_hours": 0.044, "longest_run": "Our DFT code, r²SCAN+SOC single point with band energies (10 atoms, 75 k-points, bands at 11 k-points): 10 s on 16 vCPUs (AMD EPYC)"}], "hybrid functionals": [{"method": "B3LYP", "program": "our DFT code", "values": {"formation energy": -1.036}, "vCPU_hours": 0.41, "longest_run": "Our DFT code, B3LYP single point with band energies (10 atoms, 75 k-points, bands at 4 k-points): 38 s on 16 vCPUs (AMD EPYC)"}, {"method": "HSE06", "program": "our DFT code", "values": {"formation energy": -0.983}, "vCPU_hours": 0.43, "longest_run": "Our DFT code, HSE06 single point with band energies (10 atoms, 75 k-points, bands at 4 k-points): 36 s on 16 vCPUs (AMD EPYC)"}, {"method": "HSE06", "program": "VASP 6.6.1", "values": {"formation energy": -0.983}}, {"method": "HSE06+D3", "program": "our DFT code", "values": {"formation energy": -0.961}, "vCPU_hours": 0.81, "longest_run": "Our DFT code, HSE06+D3 relaxation (10 atoms, 3×3×3 k-mesh, 5 steps): 89 s on 16 vCPUs (AMD EPYC)"}, {"method": "HSEsol", "program": "our DFT code", "values": {"formation energy": -0.977}, "vCPU_hours": 1.4, "longest_run": "Our DFT code, HSEsol relaxation (10 atoms, 3×3×3 k-mesh, 4 steps): 3.7 min on 16 vCPUs (Intel Xeon)"}, {"method": "PBE0", "program": "our DFT code", "values": {"formation energy": -0.992}, "vCPU_hours": 0.43, "longest_run": "Our DFT code, PBE0 single point with band energies (10 atoms, 75 k-points, bands at 4 k-points): 46 s on 16 vCPUs (AMD EPYC)"}, {"method": "r²SCAN0", "program": "our DFT code", "values": {"formation energy": -1.077}, "vCPU_hours": 0.8, "longest_run": "Our DFT code, r²SCAN0 relaxation (10 atoms, 3×3×3 k-mesh, 5 steps): 2.0 min on 16 vCPUs (AMD EPYC)"}, {"method": "r²SCANh", "program": "our DFT code", "values": {"formation energy": -1.06}, "vCPU_hours": 0.79, "longest_run": "Our DFT code, r²SCANh single point with band energies (10 atoms, 75 k-points, bands at 2 k-points): 60 s on 16 vCPUs (AMD EPYC)"}, {"method": "HSE06, corrected for spin–orbit coupling", "program": "our DFT code", "structure_from": "HSE06", "spin_orbit_shift_from": {"formation energy": "r²SCAN+SOC in our DFT code"}, "values": {"formation energy": -0.977}, "vCPU_hours": 0.46, "longest_run": "Our DFT code, HSE06+SOC single point with band energies (10 atoms, 16 k-points, bands at 2 k-points): 97 s on 16 vCPUs (AMD EPYC)"}]}, "without_a_value": [{"methods": ["OFR2 in VASP"], "why": "Our set-up doesn't run it."}]}